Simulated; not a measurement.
{"formula": "Ca2RhP", "space_group": "R3m", "property": "orbital make-up of the electronic states", "method": {"name": "r²SCAN+rVV10, with Löwdin's projections of the states", "program": "our DFT code", "known_error": "In our tests on 61 crystals, our DFT code and VASP agreed within 0.05 eV on a centre and 1 point on a share nine times in ten, but another choice of orbitals often changes a share by 10 to 60% of itself, and typically moves a centre by 0.1 eV, or by 0.3 for an early metal's d and 0.7 for a metal's p."}, "notes": ["Our DFT code projects the states on free atoms' orbitals, made orthogonal by Löwdin's method, and our own script averages over energy, so counts and shares are approximate.", "A shell's centre is the mean energy of the middle 80% of its filled states, over all its element's atoms, and its marks are the means around their 10% and 90% points. Its count includes its share of the bonds, so a formally empty shell has one too.", "Energies are from the Fermi level, and states are counted down to −12 eV, or −17 for P 3p. A shell may have gaps between its marks, so its centre is a mean and needn't be a level. Weight in a distant band can pull a mark far out, and the centre too.", "Densities of states are of both spins, and are converged to about 5%, except beside narrow peaks and in dips. Those at the Fermi level are averaged over about 0.1 eV, so beside a steep edge they take in its tail.", "The rest of the states lies in shells that aren't named, such as most elements' outer s, or in no orbital, as between the atoms. Most metals' empty p shells aren't projected on, so their neighbours' counts and shares take in part of that weight.", "The empty d shell of Ca is projected on for the shares, and not for the counts.", "The d shell of Ca is wide enough to take in part of the neighbours' states, so its weight at the Fermi level can be too high."], "values": {"filled_shells": {"Rh 4d": {"electrons_per_atom": 8.7, "centre_eV": -2.7, "lower_mark_eV": -4.9, "upper_mark_eV": -0.8}, "P 3p": {"electrons_per_atom": 4.2, "centre_eV": -3.77, "lower_mark_eV": -5.4, "upper_mark_eV": -0.5}}, "states_at_the_fermi_level_per_eV_per_atom": 0.61, "mean_states_per_eV_per_atom_in_ranges_from_the_fermi_level": {"−1.5 to 0 eV": 0.69, "−0.3 to 0 eV": 0.6, "0 to 0.3 eV": 0.62, "0 to 1.5 eV": 0.55}, "shares_at_the_fermi_level_percent": {"Ca 3d": 28, "Rh 4d": 27, "P 3p": 23, "the rest": 23}, "states_at_the_fermi_level_per_eV_per_atom_of_its_element": {"Ca 3d": 0.34, "Rh 4d": 0.65, "P 3p": 0.56}}, "structure": {"cell": {"a": 4.04, "c": 22.434}, "sites": [["Ca", "3a", 0, 0, 0], ["Ca", "3a", 0, 0, 0.1688], ["Rh", "3a", 0, 0, 0.4173], ["P", "3a", 0, 0, 0.7515]], "relaxed_in": "r²SCAN+rVV10", "starting_structure": "a calculated one from the Alexandria database"}, "ground_state": {"method": "r²SCAN+rVV10", "program": "our DFT code", "energy_above_hull_meV_per_atom": 124, "magnetic_order": "none"}, "notes_on_the_results": {"notes": ["Within 1.5 eV of the Fermi level the density of states, per eV and atom and averaged over about 0.1 eV, is highest (1.04) at −1.00 eV. It stays above half of that from −1.23 to +0.47 eV. Within 1.5 eV of the Fermi level it is lowest (0.30) at −1.45 eV."]}, "run_times": {"this_property": ["Our DFT code, r²SCAN+rVV10 single point with density of states, 2 runs (4 atoms, 10×10×10 k-mesh, 19×19×19 k-mesh for the density of states): 30 s each on 16 vCPUs (Intel Xeon).", "Of these, the runs added for the analysis of the shells (methods run: r²SCAN+rVV10) used 8.0 vCPU-minutes.", "Of these, the runs added for the analysis of the Fermi level (methods run: r²SCAN+rVV10) used 8.0 vCPU-minutes.", "A calculation may also rest on runs that weren't added for it."]}}